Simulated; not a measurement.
{"formula": "CsLaZnTe3", "space_group": "Cmcm", "property": "electronic permittivity and Born charges", "method": {"name": "HSE06 perturbation theory, with the ions held, on the structure from r²SCAN+rVV10", "program": "dft", "known_error": "In our tests of HSE06 on 19 crystals without moments, the electronic permittivity was typically 2% from the measured one, and at worst 35% too low."}, "notes": ["The indices and the reflectance, at normal incidence, hold well below the gap and above the vibrations, and the polarisability is by Clausius and Mossotti's relation. A single permittivity is a mean over directions, and the single index and the reflectance follow from the mean electronic permittivity. The principal indices are listed lowest first, and the birefringence is their spread.", "Tensors have x along a and y in the plane of a and b, and a Born tensor is that of the atom at its site's listed position, with a row for each direction of the field. An element's sites are numbered in the structure's order.", "The structure's stability wasn't tested in HSE06.", "The values leave out spin–orbit coupling.", "The remaining notes are on the crystal's structure and ground state.", "The gap in r²SCAN+rVV10 is typically 20 to 30% too narrow, by our tests.", "With spin–orbit coupling a gap in r²SCAN+rVV10 is usually too narrow, so it needn't be nearer the real one than the gap without."], "structure": {"cell": {"a": 4.548, "b": 16.606, "c": 12.138}, "sites": [["Cs", "4c", 0, 0.2582, 0.25], ["La", "4a", 0, 0, 0], ["Zn", "4c", 0, 0.5414, 0.25], ["Te", "4c", 0, 0.9426, 0.25], ["Te", "8f", 0, 0.3723, 0.5671]], "relaxed_in": "r²SCAN+rVV10", "starting_structure": "a measured one from the Crystallography Open Database"}, "values": {"electronic_permittivity": 5.7, "refractive_index": 2.39, "principal_refractive_indices": [2.144, 2.494, 2.506], "birefringence": 0.363, "reflectance_below_the_gap": 0.168, "electronic_polarisability_Å3_per_formula_unit": 33.4, "electronic_permittivity_tensor": [[6.22, 0, 0], [0, 4.59, 0], [0, 0, 6.28]], "born_charges_e": [{"site": "Cs", "mean": 1.44, "tensor": [[1.16, 0, 0], [0, 1.88, 0], [0, 0, 1.27]]}, {"site": "La", "mean": 3.64, "tensor": [[4.41, 0, 0], [0, 1.72, 0.54], [0, 0.73, 4.8]]}, {"site": "Zn", "mean": 1.61, "tensor": [[2.12, 0, 0], [0, 0.79, 0], [0, 0, 1.91]]}, {"site": "Te1", "mean": -2.35, "tensor": [[-2.44, 0, 0], [0, -1.19, 0], [0, 0, -3.41]]}, {"site": "Te2", "mean": -2.17, "tensor": [[-2.63, 0, 0], [0, -1.6, 0.1], [0, 0.23, -2.29]]}]}, "ground_state": {"method": "r²SCAN+rVV10", "program": "dft", "energy_above_hull_meV_per_atom": 0, "magnetic_order": "none"}, "run_times": {"this_property": ["HSE06 single point (12 atoms, 12 k-points): 17 s on 16 vCPUs (AMD EPYC).", "HSE06 DFPT permittivity and Born charges with their ground state (12 atoms, 12 k-points, further k-points of its own for the field's response): 3.4 min on 32 vCPUs (AMD EPYC).", "Together these used 1.9 vCPU-hours."]}}